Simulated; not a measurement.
{"formula": "Nd2Ta2O7Cl2", "space_group": "C2/m", "property": "lattice thermal conductivity", "of": {"temperature_K": 300}, "method": {"name": "the phonons' Boltzmann equation with three-phonon, four-phonon and isotope scattering, and wave-like tunnelling between branches, on forces from r²SCAN", "program": "Our DFT code, phono3py 4.13 and FourPhonon 1.3, with our own scripts for the force constants", "known_error": "In our test of r²SCAN near 300 K on 44 crystals that are bonded in three dimensions, it lay typically 13% above single crystals' measured values and 50% above polycrystals', and one in ten was off by a factor of 2."}, "notes": ["The crystal is taken as perfectly ordered, and any mixing of its elements on one kind of site, as in a solid solution, would usually lower the conductivity, and greatly if their masses differ widely.", "The conductivity is a mean over directions, for the perfect lattice as it is at 0 K, whether or not that survives to this temperature.", "The force constants were fitted to the forces in 108 randomly displaced supercells, with Born charges found by perturbation theory in our DFT code with r²SCAN.", "The strongest bonds set the cubic forces' share, which says little of a loosely held atom.", "The carriers' medians are weighted by the heat that each mode carries, and that of the free path needn't be the product of the other two. These medians follow whichever modes still carry the heat, so more scattering can raise them.", "The carriers' speed along a direction is only its part that way, and the figures that name no direction are of the mean.", "Branches are counted from the lowest at each wavevector.", "The phonons' mesh has 630 wavevectors, and a listed mode's share of the heat is that of all its equivalent wavevectors together. The modes nearest Γ also stand for the longer waves that the mesh misses, so their shares, and those of the lowest frequencies, depend on the mesh.", "Tunnelling between branches is in the conductivity, and is left out of the shares of the heat and of the medians.", "The 4f levels of Nd, which scatter phonons and hold heat in a real crystal, are left out.", "Wavevectors q are in the reciprocal axes of the conventional cell.", "Our tests of these vibrations against measurement had no crystal with a partly filled 4f shell in the core.", "The values leave out spin–orbit coupling.", "The remaining notes are on the crystal's structure and ground state.", "Nd is calculated as trivalent, with its 4f electrons held in the core, so their moment and levels are left out. Its PAW file is pslibrary's, regenerated with an added f projector that was set by agreement with VASP.", "The gap in r²SCAN is usually too narrow, but the 4f levels that are left out, above all Pr's and Tb's, can really lie inside a wide gap, and make the real one narrower still.", "The ground state's values with spin–orbit coupling are our DFT code's without it, plus the changes that VASP finds in r²SCAN, since our DFT code can't add it with our PAW files that hold 4f electrons in the core."], "structure": {"cell": {"a": 15.408, "b": 3.923, "c": 6.912, "beta": 113.61}, "sites": [["Nd", "4i", 0.3085, 0, 0.3358], ["Ta", "4i", 0.0344, 0, 0.2977], ["O", "2a", 0, 0, 0], ["O", "4i", 0.0809, 0, 0.6528], ["O", "4i", 0.1741, 0, 0.4298], ["O", "4i", 0.4553, 0, 0.6638], ["Cl", "4i", 0.3219, 0, 0.9333]], "relaxed_in": "r²SCAN", "starting_structure": "a calculated one from the Materials Project"}, "values": {"conductivity_W_per_m_K": 6.4, "conductivity_by_axis_W_per_m_K": {"a": 4.4, "b": 11, "c": 4.4}, "principal_conductivities_W_per_m_K": [3.7, 4.7, 11], "isotopically_pure_conductivity_W_per_m_K": 6.5, "conductivity_in_100_nm_grains_W_per_m_K": 4.6, "conductivity_by_axis_within_one_100_nm_grain_W_per_m_K": {"a": 2.9, "b": 8.2, "c": 2.9}, "frequency_below_which_heat_is_carried_in_100_nm_grains_cm-1": {"50%": 82, "90%": 288}, "percent_of_heat_by_the_lowest_three_branches_in_100_nm_grains": 52, "lattice_thermal_diffusivity_mm2_per_s": 2.8, "isochoric_heat_capacity_MJ_per_m3_K": 2.27, "heat_carriers": {"median_free_path_nm": 28, "median_speed_km_per_s": 2.7, "median_lifetime_ps": 9.7, "percent_of_heat_capacity_that_carries_half_the_heat": 1.6}, "heat_carriers_along_the_best_direction": {"median_speed_km_per_s": 2.5, "median_lifetime_ps": 7.2, "percent_of_heat_capacity_that_carries_half_the_heat": 1.9}, "heat_carriers_along_the_worst_direction": {"median_speed_km_per_s": 1.9, "median_lifetime_ps": 17, "percent_of_heat_capacity_that_carries_half_the_heat": 0.28}, "frequency_below_which_heat_is_carried_cm-1": {"50%": 67, "90%": 223}, "percent_of_heat_by_frequency_cm-1": {"0 to 50": 34, "50 to 100": 36, "100 to 150": 13, "150 to 200": 6, "200 to 250": 2, "250 to 300": 3, "300 to 350": 1, "350 to 400": 2, "over 400": 4}, "percent_of_heat_by_branch": {"1": 23, "2": 22, "3": 18, "4": 6, "5": 4, "6": 3, "7 to 39": 23}, "modes_that_carry_the_most_heat": [{"branch": 1, "at": "q = (0, 1/15, 0)", "equivalent_wavevectors": 2, "frequency_cm-1": 16, "speed_km_per_s": 2.8, "lifetime_ps": 180, "percent_of_heat": 2.3}, {"branch": 3, "at": "q = (0, 1/15, 1/7)", "equivalent_wavevectors": 4, "frequency_cm-1": 52, "speed_km_per_s": 5.3, "lifetime_ps": 19, "percent_of_heat": 1.9}, {"branch": 3, "at": "q = (1/3, 1/15, −1/7)", "equivalent_wavevectors": 4, "frequency_cm-1": 55, "speed_km_per_s": 5.2, "lifetime_ps": 18, "percent_of_heat": 1.8}, {"branch": 1, "at": "q = (0, 0, 1/7)", "equivalent_wavevectors": 2, "frequency_cm-1": 18, "speed_km_per_s": 2.2, "lifetime_ps": 150, "percent_of_heat": 1.7}, {"branch": 3, "at": "q = (1/3, 1/15, 0)", "equivalent_wavevectors": 4, "frequency_cm-1": 52, "speed_km_per_s": 5.4, "lifetime_ps": 16, "percent_of_heat": 1.7}, {"branch": 1, "at": "q = (0, 1/15, 1/7)", "equivalent_wavevectors": 4, "frequency_cm-1": 24, "speed_km_per_s": 2.6, "lifetime_ps": 67, "percent_of_heat": 1.7}, {"branch": 3, "at": "q = (0, 1/15, 0)", "equivalent_wavevectors": 2, "frequency_cm-1": 37, "speed_km_per_s": 6.3, "lifetime_ps": 26, "percent_of_heat": 1.7}, {"branch": 2, "at": "q = (1/3, 0, −1/7)", "equivalent_wavevectors": 2, "frequency_cm-1": 24, "speed_km_per_s": 2.8, "lifetime_ps": 88, "percent_of_heat": 1.6}], "heat_capacity_weighted_anharmonic_linewidth_percent_of_frequency": 1.7, "cubic_forces_at_classical_thermal_displacements_percent_of_harmonic": 13, "four_phonon_percent_of_heat_carrying_phonons_scattering": 5, "tunnelling_percent_of_conductivity": 5}, "ground_state": {"method": "r²SCAN", "program": "our DFT code", "energy_above_hull_meV_per_atom": 0, "magnetic_order_without_4f_moments": "none"}, "notes_on_the_results": {"notes": ["The direction of the lowest principal value lies 31° from the normal to b and c.", "The conductivity would be 5% higher without four-phonon scattering, and 1% lower in the relaxation-time approximation.", "Our own correction for the longest sound waves, which phono3py's mesh samples poorly, gives 11% of the conductivity.", "The grains' walls are taken to scatter every phonon. The conductivity in grains includes 0.34 W/(m K) of tunnelling, which was calculated again with the walls' scattering added to the modes' widths. The values by axis within one grain include tunnelling.", "Tunnelling isn't calculated again for the mean values without four-phonon scattering and with one isotope of each element, but is held at 0.33 W/(m K).", "By the fitted force constants, the lowest optical mode at Γ is 69 cm⁻¹, moving the atoms mostly along b, with 90% of its kinetic energy on Ta; and the lowest mode of the waves that double the cell, at q = (0, 0, 1/2), is 44 cm⁻¹, moving the atoms mostly along a, with 46% of its kinetic energy on Ta, 40% on Nd and 12% on O. A mode can be low because its atoms are heavy, so these shares needn't show which atom is held most loosely.", "A separate calculation of its harmonic spectrum, by frozen waves, found no imaginary mode at its own wavevectors."]}, "run_times": {"this_property": ["Drawing of randomly displaced supercells: 2 s on 4 vCPUs (Intel Xeon).", "Our DFT code, r²SCAN single point, 90 runs: from 12 s (39 atoms, 4 k-points) to 30 s (65 atoms, 4 k-points) on 4 vCPUs (AMD EPYC), summing to 33 min.", "Our DFT code, r²SCAN single point, 22 runs: from 9 s (52 atoms, 2×2×2 k-mesh) to 18 s (65 atoms, 9 k-points) on 16 vCPUs (AMD EPYC), summing to 4.2 min.", "Our DFT code, r²SCAN DFPT permittivity and Born charges with their ground state (13 atoms, 48 k-points, 96-point k-mesh for the field's response in a reduced basis, 720-point k-mesh for the sum of the electric susceptibility): 2.0 min on 16 vCPUs (AMD EPYC).", "phono3py and FourPhonon, phonon Boltzmann transport with three-phonon scattering and randomly sampled four-phonon processes, after a fit of force constants to given forces (13 atoms, 630 three-phonon q-points): 6.6 min on 16 vCPUs (AMD EPYC).", "Together these used 5.6 vCPU-hours."]}}